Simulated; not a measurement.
{"formula": "Ce2Y2CI5", "space_group": "C2/m", "property": "Bader charges", "method": {"name": "r²SCAN+rVV10, with Bader's analysis of the density", "program": "our DFT code", "known_error": "In our tests on over 100 crystals, our DFT code's and VASP's mean charges of an element differed by 0.01 e in the median, and by about 0.3 e at most, in perchlorates, where our DFT code's match a calculation with all the electrons."}, "notes": ["A Bader charge is not an oxidation state: in a salt it's usually smaller, and in an alloy it also counts how the atoms share the space.", "Our own script averages the atoms' charges, and gives any maximum of the density on a bond between two like atoms of a non-metal or metalloid to those atoms.", "The values leave out spin–orbit coupling.", "The remaining notes are on the crystal's structure and ground state.", "r²SCAN leaves the 4f electron of trivalent Ce at the Fermi level, which can make an insulator a metal. A partly filled 4f shell has several states in r²SCAN, and a calculation can end in one that is up to 0.1 eV per atom above the lowest.", "Without a U, r²SCAN+rVV10 can turn an insulating oxide or halide with moments into a metal.", "r²SCAN+rVV10 can give a metal moments that are too large, or that the real one lacks, and can choose the wrong order."], "caution": "Some of these results are doubtful; see the notes after them.", "structure": {"cell": {"a": 18.843, "b": 4.033, "c": 8.723, "beta": 103.2}, "sites": [["Ce", "4i", 0.4995, 0, 0.1971], ["Y", "4i", 0.132, 0, 0.0661], ["C", "2a", 0, 0, 0], ["I", "2c", 0, 0, 0.5], ["I", "4i", 0.3259, 0, 0.1696], ["I", "4i", 0.3289, 0, 0.6614]], "relaxed_in": "r²SCAN+rVV10", "starting_structure": "a calculated one from the Open Quantum Materials Database"}, "values": {"mean_charges_e": null}, "ground_state": {"method": "r²SCAN+rVV10", "program": "our DFT code", "energy_above_hull_meV_per_atom": 14, "magnetic_order": "antiferromagnetic"}, "notes_on_the_results": {"notes": ["A run for this analysis departs from the ground state's: a moment differs by 1.91 μB. So one of the two isn't converged, or they are in different states. For that reason its figures, which follow, don't count as the crystal's values.", "Bader charges, in e, as each element's mean: Ce +1.37, Y +1.62, C −2.32 and I −0.74.", "The atoms' regions have mean volumes, in Å³, of: Ce 23.1, Y 17.2, C 20.9 and I 44.2.", "The remaining notes are on the crystal's structure and ground state.", "The crystal's strongest bonds, judged by their lengths, formed layers before its relaxation, and now form a three-dimensional network."]}, "run_times": {"this_property": ["Our DFT code, r²SCAN+rVV10 single point with Bader charges (20 atoms, 144 k-points, spin-polarised): 6.1 min on 16 vCPUs (Intel Xeon)."]}}